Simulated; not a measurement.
{"step": "NH3* + Cl* → NH2* + HCl*", "face": "Ni(111)", "about": "Part of a network of reactions for the thermal atomic layer deposition of Ni on itself. The slab was cut from the crystal at rev-vdW-DF2's lattice (a = 3.497 Å), and is 6.1 Å thick, with its lowest 50% of atoms held. It's a magnet in rev-vdW-DF2, with up to 0.7 μB on an atom, and the learned potentials that proposed its structures take no spin. In rev-vdW-DF2's tests of this slab with Cl, CO and an adatom, a finer k-mesh than the energies' moved an energy of adsorption by up to 0.01 eV (0.8%), a wider cell (where the site was the same) by 0.007 eV (0.4%), and more held layers by 0.01 eV (0.6%), where the percentages are of those energies' mean size. r²SCAN+rVV10 makes the clean slab a stronger magnet than rev-vdW-DF2 does (0.81 μB an atom against 0.65), and can stand apart on it: counted from CH₄ and H₂, it puts a C atom 0.48 eV higher, against at most 0.13 on the pure metals without spin.", "method": "Plane-wave PAW DFT in our DFT code. rev-vdW-DF2 made the structures and vibrations, from starts that learned potentials proposed, and r²SCAN+rVV10, optB88-vdW and RPBE are single points on those structures. optB88-vdW is close kin to rev-vdW-DF2, so their agreement shows little, and RPBE has no dispersion, so it binds large fragments too weakly. A star marks what is adsorbed. Each fragment is alone in its cell on a clean face, where a film that grows is crowded and rough. Energies are electronic, with no zero-point energy unless they say so. The slab is Ni64, with its lowest 32 atoms held, in a cell of 0.85 nm² by 22.5 Å, with a dipole correction. Its k-mesh is 2×2 shifted for structures and 3×3 shifted for energies, which are extrapolated from a Gaussian smearing of 0.2 eV. Each energy had a search for lower electronic states. rev-vdW-DF2's also tested for a magnet, and the other methods have spin only where it found one. Reactants and products are each at their lowest found, and apart, from runs that aren't among those timed here.", "search": "The learned potential PET-MAD began 36 scans and 80 guesses with the bonds half made, and refined the lowest.", "known_errors": ["Against 9 binding energies of H, O and small molecules on Ru, Rh and Ir, derived from measurements, the mean absolute error was 0.33 eV (29% of the mean size) in rev-vdW-DF2, 0.49 (43%) in r²SCAN+rVV10, 0.33 (29%) in optB88-vdW and 0.29 (25%) in RPBE. In rev-vdW-DF2, all of them were too strong. RPBE's error is mostly that of NH₃ and two alkanes, which it binds too weakly or not at all. In rev-vdW-DF2, 7 differences between them of over 0.2 eV (0.61 on average) were 25% off, and 100% had the right sign. So rev-vdW-DF2 missed our pass mark (0.2 eV and 25%, with differences under 50% off and 85% right in sign). Trends between faces are barely tested. No measured case had a halogen, a precursor or a large ligand, or was on Mo or a compound.", "A random 162 steps were searched again on PET-MAD alone, about three times as hard and from another seed. In rev-vdW-DF2 its top was over 0.1 eV lower (about 14% of a typical barrier) in 24, and that much higher in 11. Only 10 of the lower ones were converged saddles that lead to the products, and those were at most 0.5 eV lower.", "As a test of the program alone, VASP made r²SCAN+rVV10 single points on the same structures for 1099 steps of smaller fragments without spin. Its barriers differed from our DFT code's by a mean 0.004 eV (0.6% of their mean size), and by at most 0.03."], "outcome": "Its barrier is unknown, which doesn't show that the step is slow. The search with the potential found no path from these reactants to these products.", "reaction_energy_eV": {"rev-vdW-DF2": 1.71, "r²SCAN+rVV10": 1.9, "optB88-vdW": 1.69, "RPBE": 1.63, "range": "0.27 eV, 16% of their mean size (0.21 eV without RPBE)", "signs": "agree"}, "run_times": ["a search for a fragment's poses with the learned potential PET-MAD (68 atoms): 80 s on 16 vCPUs (AMD EPYC).", "a search for a step's saddles with the learned potential PET-MAD (69 atoms): 983 s on 16 vCPUs (Intel Xeon)."]}